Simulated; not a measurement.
{"formula": "TiFeGe", "space_group": "P-62m", "property": "plasma frequency and Fermi velocity", "method": {"name": "r²SCAN", "program": "The DFT code and BoltzTraP2 26.3.1", "known_error": "In our tests on 28 metals, its plasma frequencies missed the measured ones by 13% in the median and were mostly too high, most of all in the magnets Fe and FeSn, at 1.7 and 2.6 times the measured."}, "notes": ["BoltzTraP2 interpolated the bands from 152 irreducible k-points. The sums over the Fermi surface are at 300 K, without spin–orbit coupling. The plasma frequency is Drude's, unscreened. All electrons are taken to have one mean free path λ, which isn't calculated. Correlations that make electrons heavier are left out.", "These are the figures of the magnetic order that is given, and can change much with that order.", "The remaining notes are on the crystal's structure and ground state.", "r²SCAN puts the magnetic metals Cr, Fe and Co too low in energy beside many of their compounds, so one that has been made can seem unstable, most of all where that element is among its competing phases.", "A non-collinear magnetic order, of which none was calculated, may be lower.", "r²SCAN can give a metal moments that are too large, or that the real one lacks, and can choose the wrong order."], "caution": "The crystal's structure or ground state is in some doubt; see the notes after the results.", "structure": {"cell": {"a": 6.541, "c": 3.421}, "sites": [["Ti", "3f", 0.4077, 0, 0], ["Fe", "3g", 0.7438, 0, 0.5], ["Ge", "1a", 0, 0, 0], ["Ge", "2d", "1/3", "2/3", 0.5]], "relaxed_in": "r²SCAN", "starting_structure": "a calculated one from the Alexandria database"}, "values": {"plasma_frequency_eV": 2.1, "rms_fermi_velocity_1e5_m_per_s": 2.13, "resistivity_times_mean_free_path_1e-16_ohm_m2": 25.6, "lowest_plasma_frequency_eV": 1.71, "highest_plasma_frequency_eV": 2.71, "resistivity_times_mean_free_path_along_best_axis_1e-16_ohm_m2": 16.6, "resistivity_times_mean_free_path_along_worst_axis_1e-16_ohm_m2": 35.1}, "ground_state": {"method": "r²SCAN", "program": "dft", "energy_above_hull_meV_per_atom": 17, "magnetic_order": "antiferromagnetic"}, "notes_on_the_results": {"notes": ["The plasma frequency is 1.71 eV in the ab plane and 2.71 along c, with a root mean square of 2.10. On their own k-mesh, these sums have 0.52 states per eV and atom at the Fermi level.", "The resistivity times λ is 35.1 × 10⁻¹⁶ Ω m² in the ab plane and 16.6 along c, with a harmonic mean of 25.6.", "The remaining notes are on the crystal's structure and ground state.", "The crystal lies 17 meV per atom above another structure of this formula, one from our own calculations in space group Pnma.", "In its magnetic order, a distortion strains the crystal by up to 0.5% and shifts atoms by up to 0.01 Å, which is averaged out in the structure that is given."]}, "run_times": {"this_property": ["r²SCAN single point with band energies, 3 runs (18 atoms, 480 k-points, spin-polarised): from 86 s (bands at 152 k-points) to 3.0 min (bands at 320 k-points) on 16 vCPUs (Intel Xeon), summing to 6.0 min.", "BoltzTraP2, band interpolation and Boltzmann transport, 2 runs (18 atoms, 20 bands): 5 s (66 irreducible k-points) and 5 s (152 irreducible k-points) on 4 vCPUs (AMD EPYC).", "Together these used 96 vCPU-minutes."]}}